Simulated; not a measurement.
{"formula": "Ba2HfTiO6", "space_group": "P4mm", "property": "point defect", "of": {"defect": "K on Ba's site"}, "method": {"name": "HSE06 supercell at one k-point, with the atoms held where r²SCAN left them after a search in PBEsol, and corrected for its size", "program": "VASP 6.6.1, with our DFT code for the band gap and the permittivities, and pydefect 0.10.1 for the correction"}, "notes": ["Charges from +1 to −1 were calculated, in a supercell of 80 atoms whose images lie 11.5 Å apart. There, at one mean-value k-point, away from Γ, VASP relaxed nine defect structures with PBEsol, and then, with r²SCAN, the best at each charge that the defect held. A relaxation stops, often at its first step in the second functional, once it is predicted to gain under 4 meV more in the first or 8 meV in the second, and that gain is counted. One that runs out of steps may have up to 50 meV left. The size correction (after Kumagai and Oba) uses a static permittivity of 24 to 56 by axis.", "VASP then ran HSE06 on three of the defect's structures and on the perfect cell, with the atoms held. Those are the states that were stable in r²SCAN or might become so, and the hybrid hasn't tested any other charge. The valence-band top is the perfect cell's highest level, moved by r²SCAN's step from its k-point to the true top, and the gap of 4.1 eV is HSE06's by our DFT code. These values leave out spin–orbit coupling, which hardly changes the ground state's gap.", "This K has no valence electron left to give once the defect's charge is −1, so at +1 the further holes are on the host's atoms. Only the nearest neighbours are listed, so longer bonds may be left out.", "In such a compound of Ti, HSE06's gap may be too wide as well as too narrow, and the levels' depths err with it.", "The remaining notes are on the crystal's structure and ground state.", "The gap in r²SCAN is typically 20 to 30% too narrow, by our tests."], "caution": "Some of these results are doubtful; see the notes after them.", "values": {"host_band_gap_eV": 4.05, "stable_charges": null, "transition_levels": [{"charges": "+1/-1", "above_valence_band_eV": null, "below_conduction_band_eV": null}]}, "structure": {"cell": {"a": 5.75, "c": 4.173}, "sites": [["Ba", "2c", 0.5, 0, 0], ["Hf", "1a", 0, 0, 0.4912], ["Ti", "1b", 0.5, 0.5, 0.529], ["O", "1a", 0, 0, 0.9874], ["O", "1b", 0.5, 0.5, 0.9613], ["O", "4d", 0.257, 0.257, 0.4826]], "relaxed_in": "r²SCAN", "starting_structure": "a calculated one, made by putting other elements into a structure from the Materials Project or the Crystallography Open Database and relaxing it with the learned potential PET-OMat"}, "ground_state": {"method": "r²SCAN", "program": "our DFT code", "energy_above_hull_meV_per_atom": 2, "magnetic_order": "none"}, "notes_on_the_results": {"notes": ["The study in r²SCAN has these doubts. A hole traps itself beside it by 0.35 eV, and in the perfect crystal by 0.26 eV, so the defect hardly binds it, and the energy and levels at a charge of 0 aren't counted. The hybrid ran only on its structures, so a level beside a charge of 0 isn't settled here either.", "As the Fermi level rises through the gap, the defect's charge seems to go from +1 to −1. (+1/−1) isn't settled: at a charge of 0, the study in r²SCAN, with self-interaction taken out, traps its hole, and the hybrid binds it less than that study does, and by under 0.6 eV if at all, on a structure from that study. Whatever that state's energy, the charges +1 and −1 cross 0.29 eV above the valence-band top and 3.77 eV below the conduction-band bottom, so the acceptor level is at least that deep. The charge of +1 may not be stable at all, since the state at a charge of 0 may lie lower.", "Counting from the valence-band top, the study from r²SCAN's energies, in the same gap, has (0/−1) at 0.35 eV. That study's energy at a charge of 0 isn't plain r²SCAN's, whose self-interaction tends to spread a carrier. The trapped hole's energy is taken from its orbital, as calculated in the same structure without that carrier. Not all of that study's levels are settled.", "At a charge of −1, it has 12 O at 2.90 to 3.01 Å, 2 Ti at 3.46 Å and 3 Hf at 3.50 to 3.54 Å, where Ba had 12 O at 2.86 to 2.97 Å, 2 Ti at 3.48 Å and 3 Hf at 3.53 to 3.57 Å. At a charge of +1, it has 12 O at 2.64 to 3.10 Å and 2 Ti at 3.30 to 3.48 Å, where Ba had 12 O at 2.86 to 2.97 Å and 2 Ti at 3.48 Å, and two O have formed a bond of 1.53 Å.", "At a charge of +1, HSE06 leaves a force of 0.8 eV/Å, net of any in the perfect cell, on an atom, so that state might gain up to some tenths of an eV by relaxing. With self-interaction taken out, the study in r²SCAN traps a hole 0.35 eV from the valence-band top, at a charge of 0. Methods can differ by half an eV or more on such a carrier, even on one structure.", "These further numbers aren't settled. A state at a charge of 0 isn't counted, since a carrier is bound less than in r²SCAN with its self-interaction taken out. If it is counted, then by HSE06's own states, at +1, 0 and −1, the metastable (0/−1) lies 0.20 eV above the valence-band top.", "No starting structure put a second hole into the first one's distortion, so a state with two may lie lower than any here, which would deepen its level or add one."], "on_the_method": {"known_error": "Only two deep acceptors' levels were checked, which were 0.06 and 0.13 eV deeper than measured."}}, "run_times": {"this_property": ["Our DFT code, r²SCAN single point (10 atoms, 72 k-points): 6 s on 4 vCPUs (AMD EPYC 9R45).", "Our DFT code, HSE06 single point with band energies (10 atoms, 64 k-points, bands at 1 k-point): 40 s on 16 vCPUs (AMD EPYC).", "Our DFT code, r²SCAN single point with band energies (10 atoms, 175 k-points, bands at 4 k-points): 6 s on 4 vCPUs (AMD EPYC 9R45).", "Our DFT code, r²SCAN DFPT Γ-point phonons, permittivity and Born charges with their ground state (10 atoms, 175 k-points, further k-points of its own for the field's response): 68 s on 4 vCPUs (AMD EPYC 9R45).", "pydefect, finite-size charge corrections, 19 runs: 2 to 4 s each on 4 vCPUs (AMD EPYC), summing to 40 s.", "Its runs, timed or not, include those on the perfect crystal, and the semilocal search for the defect's structures."]}}